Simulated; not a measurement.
{"step": "HCHO* → HCO* + H*", "covered_by": "Cl*, 10 in the cell, or 8.9 a nm²", "face": "Mo(110)", "about": "Part of a network of reactions for the thermal atomic layer deposition of Mo on itself. The slab was cut from the crystal at rev-vdW-DF2's lattice (a = 3.149 Å), and is 6.7 Å thick, with its lowest 50% of atoms held. In rev-vdW-DF2's tests of this slab with Cl, CO and an adatom, a finer k-mesh than the energies' moved an energy of adsorption by up to 0.03 eV (1.5%), a wider cell (where the site was the same) by 0.02 eV (0.8%), and more held layers by 0.02 eV (0.9%), where the percentages are of those energies' mean size. ", "method": "Plane-wave PAW DFT in our DFT code. rev-vdW-DF2 made the structures and vibrations, from starts that learned potentials proposed, and r²SCAN+rVV10, optB88-vdW and RPBE are single points on those structures. optB88-vdW is close kin to rev-vdW-DF2, so their agreement shows little. RPBE has no dispersion, so it binds large fragments too weakly, to the slab and to each other. A star marks what is adsorbed. Energies are electronic, with no zero-point energy unless they say so. PET-MAD ran with D3 dispersion. The slab is Mo64, with its lowest 32 atoms held, in a cell of 1.12 nm² by 22.5 Å, with a dipole correction. Its k-mesh is 2×2 shifted for structures and 3×3 for energies, which are extrapolated from a Gaussian smearing of 0.2 eV. Each energy had a search for lower electronic states. rev-vdW-DF2's also tested for a magnet, and the other methods have spin only where it found one. In a bond or a structure the slab's atoms are marked (s) and the layer's (l), and z is from the slab's highest atom under the layer alone. Atoms count as bonded within 1.22 times the sum of their covalent radii plus 0.1 Å, and hollows of different stacking aren't told apart. Wavenumbers are with the slab held still, so by the reduced mass the stretch of a bond to one of its atoms is too low, by up to about half where that atom is much the lighter. The layer is held still too, so the stretch of a heavy atom's bond to one of its light atoms can be several times too low. The layer's copies are spectators, and whatever the equation names is added to them. Every structure has that same count, which stay whole on the slab but are arranged anew, and its energy is taken against the layer alone, as its own search arranged it, which needn't be the lowest way. What is added can squeeze the spectators into the rest of a small cell, which can cost more than on a wide face at this coverage. Only a metal atom that is added, bare or in a complex, may bond to spectators, and not if one of its ligands is their like. Any other bond to one counts as another species, and so as another step. Whether such a layer would form, or last at a process's temperature, isn't tested here. Each reactant and product is at its lowest found, in a cell of its own with the whole layer.", "the_layer_alone_in_rev-vdW-DF2": {"copies_by_their_bonds": {"Cl to 3 Mo": 10}}, "search": "The learned potential PET-MAD began 18 scans and 40 guesses with the bonds half made, tried tops in 64 further arrangements of the spectators, and refined the lowest. DFT tried 3 of its lowest paths, and a lower one may exist. Moves between sites, of the spectators too, are taken to be faster than the step.", "known_errors": ["Against 15 barriers of small molecules on Ru, Rh, Ir and NiAl, derived from measurements (three are those of functionals that match molecular beams, one of them RPBE), the mean absolute error was 0.41 eV (46% of the mean size) in rev-vdW-DF2, 0.50 (55%) in r²SCAN+rVV10, 0.35 (39%) in optB88-vdW and 0.16 (18%) in RPBE. On average rev-vdW-DF2 put the 7 from the gas 0.56 eV (77%) too low, the 5 splittings on the surface 0.29 eV (31%) too low and the 3 recombinations 0.28 eV (22%) too high. In rev-vdW-DF2, 29 differences between them of over 0.2 eV (0.87 on average) were 58% off, and 86% had the right sign. So rev-vdW-DF2 missed our pass mark (0.2 eV and 25%, with differences under 50% off and 85% right in sign). RPBE met it. Trends between faces are barely tested. No measured case had a halogen, a precursor or a large ligand, or was on Mo or a silicide.", "That check is of clean faces. Among spectators only two values were checked, water's binding among O on Ru and CO's barrier to burning among O on Rh (with 0.44 of a layer, against the measured 0.5), and the mean absolute error was 0.18 eV (20% of the mean size) in rev-vdW-DF2, 0.33 (37%) in r²SCAN+rVV10, 0.18 (21%) in optB88-vdW and 0.27 (30%) in RPBE. These are too few for a pass.", "A lower arrangement may exist. A fragment that is no step's reactant has seldom had such a start.", "Of 161 random states and tops on covered faces, a search twice as long from another seed found one lower by over 0.1 eV for 29 (18%), by 1.12 eV at most, and only a higher one for 25. It found one for 1 of the 2 that had none.", "In 14 random cases with no spin in the narrower cells, VASP's r²SCAN+rVV10 gave the saddles' heights over their two ends within 0.008 eV of this program's on average (1.0% of their mean size), and 0.04 eV at worst."], "outcome": "The top is a saddle that was converged on DFT's forces, with a negative curvature along its mode. DFT relaxations from its two sides gave the structures before and after it. Those could stop at 0.05 eV/Å, so either may be a shelf and no true minimum.", "top_above_the_reactants_eV": {"covered": {"rev-vdW-DF2": 0.59, "r²SCAN+rVV10": 0.62, "optB88-vdW": 0.72, "RPBE": 0.71, "range": "0.13 eV, 20% of their mean size (0.13 eV without RPBE)"}, "clean": {"rev-vdW-DF2": 0.41, "r²SCAN+rVV10": 0.43, "optB88-vdW": 0.43, "RPBE": 0.42}}, "top_above_the_free_molecule_eV": {"covered": {"rev-vdW-DF2": -0.1, "r²SCAN+rVV10": -0.35, "optB88-vdW": 0.09, "RPBE": 1.28, "range": "1.63 eV, 358% of their mean size (0.44 eV without RPBE)", "signs": "differ"}, "clean": {"rev-vdW-DF2": -1.98, "r²SCAN+rVV10": -2.25, "optB88-vdW": -1.9, "RPBE": -1.15}}, "top_above_the_products_eV": {"covered": {"rev-vdW-DF2": 0.75, "r²SCAN+rVV10": 0.83, "optB88-vdW": 0.74, "RPBE": 0.67, "range": "0.16 eV, 21% of their mean size (0.09 eV without RPBE)"}, "clean": {"rev-vdW-DF2": 0.87, "r²SCAN+rVV10": 0.93, "optB88-vdW": 0.88, "RPBE": 0.84}}, "reaction_energy_eV": {"covered": {"rev-vdW-DF2": -0.16, "r²SCAN+rVV10": -0.22, "optB88-vdW": -0.02, "RPBE": 0.04, "range": "0.26 eV, 236% of their mean size (0.20 eV without RPBE)", "signs": "differ, but only by RPBE's"}, "clean": {"rev-vdW-DF2": -0.46, "r²SCAN+rVV10": -0.49, "optB88-vdW": -0.44, "RPBE": -0.42}}, "rise_of_the_top_from_the_clean_face_eV": {"rev-vdW-DF2": 1.89, "r²SCAN+rVV10": 1.9, "optB88-vdW": 1.99, "RPBE": 2.43, "range": "0.54 eV, 26% of their mean size (0.10 eV without RPBE)", "signs": "agree"}, "rates": {"about": "By transition-state theory, at kT/h over the highest in free energy of the top and the two sides, with no tunnelling, diffusion or count of equivalent paths. Where two fragments meet, a constant is per site, and is to be multiplied by both coverages. The adsorbate's atoms vibrate harmonically on a rigid slab, with imaginary modes and those under 50 cm⁻¹ raised to that, which understates the entropy of what is loosely bound. They leave out the layer's own vibrations and the entropy of its arrangements.", "°C": [200, 300, 400], "forward": {"rev-vdW-DF2_zero_point_change_to_the_top_eV": -0.15, "rev-vdW-DF2_prefactor_over_the_top_at_300_°C_per_s": "7.3e+12", "log10_rate_constant_per_s": {"rev-vdW-DF2": [8.1, 9.0, 9.6], "r²SCAN+rVV10": [7.9, 8.8, 9.5], "optB88-vdW": [6.8, 7.9, 8.7], "RPBE": [6.8, 7.9, 8.7], "range": [1.3, 1.1, 0.9], "range_without_RPBE": [1.3, 1.1, 0.9]}}, "backward": {"rev-vdW-DF2_zero_point_change_to_the_top_eV": -0.04, "rev-vdW-DF2_prefactor_over_the_top_at_300_°C_per_s": "1.2e+13", "log10_rate_constant_per_s": {"rev-vdW-DF2": [5.4, 6.8, 7.8], "r²SCAN+rVV10": [4.5, 6.1, 7.2], "optB88-vdW": [5.5, 6.9, 7.9], "RPBE": [6.2, 7.5, 8.3], "range": [1.7, 1.4, 1.1], "range_without_RPBE": [1.0, 0.8, 0.7]}}, "from_the_gas": {"about": "Of an ideal gas that is trapped at every collision, and then either leaves or takes this step, on 15 sites a nm². It assumes a free way to where the path begins, which may be a ready hole in the layer, so the real chance may be orders of magnitude lower.", "collisions_per_site_and_s_at_10_Pa": [15000.0, 13000.0, 12000.0], "log10_chance_per_collision_if_the_way_in_is_free": {"rev-vdW-DF2": [-3.1, -3.3, -3.4], "r²SCAN+rVV10": [-0.5, -1.1, -1.5], "optB88-vdW": [-5.0, -4.9, -4.7], "RPBE": [-17.7, -15.4, -13.7], "range": [17.2, 14.3, 12.2], "range_without_RPBE": [4.5, 3.8, 3.2]}}}, "in_rev-vdW-DF2": {"apart": {"HCHO*": "C to 1 Mo; O to 3 Mo", "HCO*": "C to 3 Mo; O to 2 Mo", "H*": "H to 3 Mo"}, "along_the_path": {"before": {"eV_against_the_top_on_the_structures_mesh": -0.53, "parting_C1–H2_Å": 1.15, "bonded": "C to 2 Mo; H to 1 Mo; O to 2 Mo"}, "top": {"eV_against_the_top_on_the_structures_mesh": 0.0, "parting_C1–H2_Å": 1.73, "bonded": "C to 3 Mo; H to 1 Mo; O to 2 Mo"}, "after": {"eV_against_the_top_on_the_structures_mesh": -0.64, "parting_C1–H2_Å": 2.91, "bonded": "C to 3 Mo; H to 3 Mo; O to 2 Mo"}}, "at_the_top": {"bonds_to_the_slab_Å": {"C1–Mo(s)": [2.17, 2.26, 2.62], "H2–Mo(s)": [1.77], "O4–Mo(s)": [2.13, 2.15]}, "own_bonds_Å": {"C1–H3": 1.1, "C1–O4": 1.38}, "bader_charge_e": -1.09, "bader_charges_e": {"C1": 0.1, "H2": -0.17, "H3": 0.05, "O4": -1.08}, "work_function_eV": {"the_layer_alone": 4.63, "with_it": 4.55}, "wavenumbers_cm-1": "882i 279 302 379 408 569 596 860 1021 1253 1695 2944", "to_the_nearest_spectators_Å": ["O4–Cl(l) 2.69", "C1–Cl(l) 2.84", "O4–Cl(l) 2.90"], "structure_Å": "C1 0.00 0.00 1.36; H2 0.29 1.71 1.30; H3 0.40 -0.04 2.39; O4 -1.37 -0.10 1.39; Mo(s) -1.46 -1.37 -0.32; Mo(s) 1.16 -1.32 -0.06; Mo(s) 0.38 1.21 -0.39; Mo(s) -2.42 1.09 -0.06; Cl(l) -4.01 0.24 1.74; Cl(l) 2.77 -0.52 1.70; Cl(l) -2.44 -2.80 1.59"}}, "notes": ["In RPBE the reactant lies above the free molecule at this structure, so barriers and rates from that state mean little there."], "doubts": ["The barrier to getting through the layer from the gas has no estimate here, and may be what limits this step."], "run_times": ["a search for a fragment's layers with the learned potential PET-MAD (80 atoms): 1,005 s on 16 vCPUs (AMD EPYC).", "anneals by molecular dynamics, and relaxations with a learned potential, and not DFT (74 atoms): 76 s on one shared H100.", "relaxations with a learned potential, and not DFT (74 atoms): 2 s on one shared H100.", "rev-vdW-DF2 relaxation of a slab in our DFT code, 5 runs (74 atoms): 46 to 83 s each on 16 vCPUs (AMD EPYC).", "rev-vdW-DF2 single point on a slab in our DFT code, with a search for lower electronic states, 3 runs (74 to 78 atoms): 24 to 442 s each on 16 vCPUs (AMD EPYC).", "a search for a fragment's poses with the learned potential PET-MAD (68 atoms): 79 s on 16 vCPUs (AMD EPYC).", "a search for a step's saddles with the learned potential PET-MAD, 2 runs (68 to 78 atoms): 468 to 568 s each on 16 vCPUs (AMD EPYC, Intel Xeon).", "a search for a fragment's poses among spectators with the learned potential PET-MAD (78 atoms): 330 s on 16 vCPUs (AMD EPYC).", "rev-vdW-DF2 search for a saddle and its ends in our DFT code, with the learned potential PET-MAD choosing the steps (78 atoms): 959 s on 16 vCPUs (Intel Xeon).", "r²SCAN+rVV10 single point on a slab in our DFT code, with a search for lower electronic states, 2 runs (74 to 78 atoms): 142 to 335 s each on 16 vCPUs (AMD EPYC, Intel Xeon).", "optB88-vdW single point on a slab in our DFT code, with a search for lower electronic states, 2 runs (74 to 78 atoms): 40 to 88 s each on 16 vCPUs (AMD EPYC).", "RPBE single point on a slab in our DFT code, with a search for lower electronic states, 2 runs (74 to 78 atoms): 28 to 71 s each on 16 vCPUs (AMD EPYC, Intel Xeon).", "rev-vdW-DF2 force constants of an adsorbate by finite differences in our DFT code (78 atoms): 441 s on 16 vCPUs (AMD EPYC)."]}